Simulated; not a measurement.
{"formula": "Ag2NiNpO6", "space_group": "R-3", "property": "band gap", "method": {"name": "HSE06, without phonons or spin–orbit coupling", "program": "dft"}, "notes": ["HSE06 exaggerates a metal's splitting of the spins, and can make a half-metal of one that really has no such gap, or no moments.", "The calculation keeps the crystal's symmetry, so it could miss a gap that needs orbitals or charges to order, or atoms to pair.", "The remaining notes are on the crystal's structure and ground state.", "r²SCAN+U can choose the wrong magnetic order, or give one to a crystal that really has none."], "caution": "Some of these results are doubtful; see the notes after them.", "structure": {"cell": {"a": 5.502, "c": 13.882}, "sites": [["Ag", "6c", 0, 0, 0.2509], ["Ni", "3a", 0, 0, 0], ["Np", "3b", 0, 0, 0.5], ["O", "18f", 0.0025, 0.4104, 0.2505]], "relaxed_in": "r²SCAN+U (U = 2.4 eV on Ni)", "starting_structure": "a calculated one from the Alexandria database"}, "values": {"band_gap_eV": 0.0, "gap_of_one_spin_eV": 2.51, "sizes_of_the_largest_moments_within_atomic_spheres_μB": {"Ni": 1.62, "Np": 0.34, "Ag": 0.15, "O": 0.14}}, "ground_state": {"method": "r²SCAN+U", "program": "dft", "energy_above_hull_meV_per_atom": 98, "band_gap_eV": 0.0, "band_gap_with_spin_orbit_eV": 0.0, "magnetic_order": "ferromagnetic"}, "notes_on_the_results": {"notes": ["It is a half-metal in HSE06: the minority spin has a gap of 2.51 eV, with the Fermi level about 0.5 eV above the gap's lower edge.", "In r²SCAN+U it is a half-metal too.", "The remaining notes are on the crystal's structure and ground state.", "The crystal comes out as a metal with its U, which suits insulators: a U favours moments, and an order of charges or orbitals that would open a gap can be missed."], "on_the_method": {"known_error": "In our tests HSE06 and r²SCAN disagreed on which magnets are half-metals, as on Co₂MnSi and Co₂FeSi, and we have no test of one spin's gap against measurement."}}, "run_times": {"this_property": ["HSE06 single point with band energies, 3 runs (10 atoms, 5×5×5 k-mesh, bands at 12 k-points, spin-polarised): 3.3 to 8.6 min each on 16 vCPUs (Intel Xeon), summing to 18 min.", "PBEsol+U single point, 5 runs (10 atoms, 3×3×3 k-mesh, spin-polarised): 5 to 12 s each on 4 vCPUs (Intel Xeon), summing to 43 s.", "PBEsol+U search for the lowest filling of the orbitals (10 atoms, 3×3×3 k-mesh, spin-polarised, light settings): 17 s on 4 vCPUs (Intel Xeon).", "Together these used 4.8 vCPU-hours."]}}